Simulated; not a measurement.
{"series": "Ions by the loss of I from SiMeₙI2, in the gas", "what_changes": "the number of Me ligands, n", "about": "These values are gathered from the members' own records, and the series may have further members that aren't given here. A pair of members is compared in the methods that have both. The methods disagree on it if two put it in opposite orders, each by more than any stated margin, and it's otherwise too close to tell if one is within that margin. Signs are counted likewise. A percentage is null where the mean size is within the margin. Agreement between methods doesn't show that they're right.", "quantities": [{"quantity": "the threshold at 0 K of dissociative attachment, with the electron on what is lost, in eV", "methods_and_checks": ["A threshold is the least energy that an electron has to bring for the parts at rest, with no barrier or resonance calculated, and a negative one means that the step gives out energy. Single points in PySCF, in a triple-zeta basis with diffuse functions (quadruple zeta for CCSD(T)), on ωB97X-D3(BJ) structures, with a shared spin–orbit shift and, unless the value is vertical, zero-point energy. A member may never have been made. Each ion has the lowest form that any start reached. Other isomers weren't searched for, and may lie lower. Thresholds of attachment aren't checked against measurements."], "members": [{"member": "e⁻ + SiI2 → SiI + I⁻", "ωB97M-V": -0.11, "PBE0-D3(BJ)": -0.09, "r²SCAN-D4": -0.16, "B2GP-PLYP-D3(BJ)": -0.08, "CCSD(T)": -0.19}, {"member": "e⁻ + SiMeI2 → SiMeI + I⁻", "ωB97M-V": -1.17, "PBE0-D3(BJ)": -0.8, "r²SCAN-D4": -0.76, "B2GP-PLYP-D3(BJ)": -0.9, "CCSD(T)": -1.1}, {"member": "e⁻ + SiMe2I2 → SiMe2I + I⁻", "ωB97M-V": 0.37, "PBE0-D3(BJ)": 0.29, "r²SCAN-D4": 0.17, "B2GP-PLYP-D3(BJ)": 0.37, "CCSD(T)": 0.3}], "agreement": {"margin": 0.05, "all methods": {"on_each_member's_sign": {"agree": 3, "disagree": 0}, "on_each_pair's_order": {"agree": 3, "disagree": 0}}, "PBE0-D3(BJ) against ωB97M-V": {"on_each_member's_sign": {"agree": 3, "disagree": 0}, "on_each_pair's_order": {"agree": 3, "disagree": 0}, "mean_difference": 0.103, "mean_absolute_difference_as_percent_of_the_mean_size": 28.5, "mean_absolute_difference_in_changes_between_members_as_percent_of_their_mean_size": 29.2}, "r²SCAN-D4 against ωB97M-V": {"on_each_member's_sign": {"agree": 3, "disagree": 0}, "on_each_pair's_order": {"agree": 3, "disagree": 0}, "mean_difference": 0.0533, "mean_absolute_difference_as_percent_of_the_mean_size": 40.0, "mean_absolute_difference_in_changes_between_members_as_percent_of_their_mean_size": 39.6}, "B2GP-PLYP-D3(BJ) against ωB97M-V": {"on_each_member's_sign": {"agree": 3, "disagree": 0}, "on_each_pair's_order": {"agree": 3, "disagree": 0}, "mean_difference": 0.1, "mean_absolute_difference_as_percent_of_the_mean_size": 18.2, "mean_absolute_difference_in_changes_between_members_as_percent_of_their_mean_size": 17.5}, "CCSD(T) against ωB97M-V": {"on_each_member's_sign": {"agree": 3, "disagree": 0}, "on_each_pair's_order": {"agree": 3, "disagree": 0}, "mean_difference": -0.0267, "mean_absolute_difference_as_percent_of_the_mean_size": 13.3, "mean_absolute_difference_in_changes_between_members_as_percent_of_their_mean_size": 9.7}}}, {"quantity": "the threshold at 0 K of dissociative ionisation, in eV", "methods_and_checks": ["A threshold is the least energy that an electron has to bring for the parts at rest, with no barrier or resonance calculated, and a negative one means that the step gives out energy. Single points in PySCF, in a triple-zeta basis with diffuse functions (quadruple zeta for CCSD(T)), on ωB97X-D3(BJ) structures, with a shared spin–orbit shift and, unless the value is vertical, zero-point energy. A member may never have been made. Each ion has the lowest form that any start reached. Other isomers weren't searched for, and may lie lower. The check that follows covers only the members that are marked as within it. On 16 measured thresholds of dissociative ionisation (of halomethanes, three hydrides and three carbonyls), ωB97M-V is off by a mean of 0.25 eV (2.1%), which passes the limit of 3% that was set beforehand, as do its trends."], "members": [{"member": "e⁻ + SiI2 → SiI⁺ + I + 2 e⁻", "ωB97M-V": 9.9, "PBE0-D3(BJ)": 10.21, "r²SCAN-D4": 10.2, "B2GP-PLYP-D3(BJ)": 9.99, "CCSD(T)": 9.93}, {"member": "e⁻ + SiMeI2 → SiMeI⁺ + I + 2 e⁻", "ωB97M-V": 10.06, "PBE0-D3(BJ)": 10.28, "r²SCAN-D4": 10.24, "B2GP-PLYP-D3(BJ)": 10.17, "CCSD(T)": 10.14}, {"member": "e⁻ + SiMe2I2 → SiMe2I⁺ + I + 2 e⁻", "ωB97M-V": 9.81, "PBE0-D3(BJ)": 9.93, "r²SCAN-D4": 9.89, "B2GP-PLYP-D3(BJ)": 9.86, "CCSD(T)": 9.88}], "agreement": {"margin": 0.05, "all methods": {"on_each_member's_sign": {"agree": 3, "disagree": 0}, "on_each_pair's_order": {"agree": 1, "disagree": 0, "too_close_to_tell": 2}}, "PBE0-D3(BJ) against ωB97M-V": {"on_each_member's_sign": {"agree": 3, "disagree": 0}, "on_each_pair's_order": {"agree": 3, "disagree": 0}, "mean_difference": 0.217, "mean_absolute_difference_as_percent_of_the_mean_size": 2.2, "mean_absolute_difference_in_changes_between_members_as_percent_of_their_mean_size": 76.0}, "r²SCAN-D4 against ωB97M-V": {"on_each_member's_sign": {"agree": 3, "disagree": 0}, "on_each_pair's_order": {"agree": 2, "disagree": 0, "too_close_to_tell": 1}, "mean_difference": 0.187, "mean_absolute_difference_as_percent_of_the_mean_size": 1.9, "mean_absolute_difference_in_changes_between_members_as_percent_of_their_mean_size": 88.0}, "B2GP-PLYP-D3(BJ) against ωB97M-V": {"on_each_member's_sign": {"agree": 3, "disagree": 0}, "on_each_pair's_order": {"agree": 3, "disagree": 0}, "mean_difference": 0.0833, "mean_absolute_difference_as_percent_of_the_mean_size": 0.8, "mean_absolute_difference_in_changes_between_members_as_percent_of_their_mean_size": 24.0}, "CCSD(T) against ωB97M-V": {"on_each_member's_sign": {"agree": 3, "disagree": 0}, "on_each_pair's_order": {"agree": 2, "disagree": 0, "too_close_to_tell": 1}, "mean_difference": 0.06, "mean_absolute_difference_as_percent_of_the_mean_size": 0.6, "mean_absolute_difference_in_changes_between_members_as_percent_of_their_mean_size": 20.0}}}, {"quantity": "the threshold at 0 K of dissociative attachment, with the electron on what remains, in eV", "methods_and_checks": ["A threshold is the least energy that an electron has to bring for the parts at rest, with no barrier or resonance calculated, and a negative one means that the step gives out energy. Single points in PySCF, in a triple-zeta basis with diffuse functions (quadruple zeta for CCSD(T)), on ωB97X-D3(BJ) structures, with a shared spin–orbit shift and, unless the value is vertical, zero-point energy. A member may never have been made. Each ion has the lowest form that any start reached. Other isomers weren't searched for, and may lie lower. Thresholds of attachment aren't checked against measurements."], "members": [{"member": "e⁻ + SiI2 → SiI⁻ + I", "ωB97M-V": 1.4, "PBE0-D3(BJ)": 1.31, "r²SCAN-D4": 1.22, "B2GP-PLYP-D3(BJ)": 1.4, "CCSD(T)": 1.23}, {"member": "e⁻ + SiMeI2 → SiMeI⁻ + I", "ωB97M-V": 0.65, "PBE0-D3(BJ)": 0.89, "r²SCAN-D4": 0.88, "B2GP-PLYP-D3(BJ)": 0.85, "CCSD(T)": 0.64}, {"member": "e⁻ + SiMe2I2 → SiMe2I⁻ + I", "ωB97M-V": 1.39, "PBE0-D3(BJ)": 1.6, "r²SCAN-D4": 1.57, "B2GP-PLYP-D3(BJ)": 1.55, "CCSD(T)": 1.37}], "agreement": {"margin": 0.05, "all methods": {"on_each_member's_sign": {"agree": 3, "disagree": 0}, "on_each_pair's_order": {"agree": 2, "disagree": 0, "too_close_to_tell": 1}}, "PBE0-D3(BJ) against ωB97M-V": {"on_each_member's_sign": {"agree": 3, "disagree": 0}, "on_each_pair's_order": {"agree": 2, "disagree": 0, "too_close_to_tell": 1}, "mean_difference": 0.12, "mean_absolute_difference_as_percent_of_the_mean_size": 15.7, "mean_absolute_difference_in_changes_between_members_as_percent_of_their_mean_size": 44.0}, "r²SCAN-D4 against ωB97M-V": {"on_each_member's_sign": {"agree": 3, "disagree": 0}, "on_each_pair's_order": {"agree": 2, "disagree": 0, "too_close_to_tell": 1}, "mean_difference": 0.0767, "mean_absolute_difference_as_percent_of_the_mean_size": 17.2, "mean_absolute_difference_in_changes_between_members_as_percent_of_their_mean_size": 54.7}, "B2GP-PLYP-D3(BJ) against ωB97M-V": {"on_each_member's_sign": {"agree": 3, "disagree": 0}, "on_each_pair's_order": {"agree": 2, "disagree": 0, "too_close_to_tell": 1}, "mean_difference": 0.12, "mean_absolute_difference_as_percent_of_the_mean_size": 10.5, "mean_absolute_difference_in_changes_between_members_as_percent_of_their_mean_size": 26.7}, "CCSD(T) against ωB97M-V": {"on_each_member's_sign": {"agree": 3, "disagree": 0}, "on_each_pair's_order": {"agree": 2, "disagree": 0, "too_close_to_tell": 1}, "mean_difference": -0.0667, "mean_absolute_difference_as_percent_of_the_mean_size": 5.8, "mean_absolute_difference_in_changes_between_members_as_percent_of_their_mean_size": 21.3}}}]}